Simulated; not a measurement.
{"formula": "YP3O9", "space_group": "Cc", "property": "Seebeck coefficient against doping and temperature", "of": {"carriers": "electrons"}, "method": {"name": "Boltzmann equation at a constant relaxation time, on HSE06's bands with spin–orbit coupling, as our own script fitted them to its levels and r²SCAN's", "program": "The DFT code and BoltzTraP2 26.3.1", "known_error": "In our only tests with gaps over 1 eV in r²SCAN, on three oxides and TiCoSb, whose gaps reach 2.2 eV, it fell short of all 14 measured coefficients, typically by a third."}, "notes": ["BoltzTraP2 interpolated the bands from 138 k-points that symmetry leaves distinct, and misses further points near the edges by about 2 meV.", "Each mass is that of one parabolic band with as many electrons and the same conductivity or Seebeck coefficient.", "The values without an axis are for grains of all orientations side by side. In so low a symmetry the axes are the conductivity's principal ones, which are found anew at each doping and temperature.", "While one sign of carrier conducts, the coefficient depends on how the relaxation time changes with energy, and not on its length. The second set of values has scattering in proportion to the density of states, which in doped crystals missed measurements by more, nearly always falling short, and sometimes had the wrong sign.", "The highest power factor is sought among the dopings of 10¹⁷ to 10²¹ per cm³ that give the coefficient the carriers' own sign, and leave the Fermi level within 0.5 eV of the gap.", "Doping only moves the Fermi level in the static crystal's bands, which is crude at 10²¹ per cm³. Phonon drag and polarons are left out, and whether the crystal can be so doped or so heated isn't calculated.", "The remaining notes are on the crystal's structure and ground state.", "A real form can lie above another if it is made at high pressure or temperature. DFT can also misrank two forms, as r²SCAN puts rutile above anatase, and hcp Co above bcc.", "The gap in r²SCAN is typically 20 to 30% too narrow, by our tests."], "caution": "Some of these results are doubtful; see the notes after them.", "values": {"net_doping_per_cm3": [1e+18, 1e+19, 1e+20, 1e+21], "seebeck_coefficient_microvolt_per_K": {"300 K": [-417, -225, -75, null], "600 K": [-507, -311, -134, null], "900 K": [-560, -363, -177, null]}, "seebeck_coefficient_with_scattering_by_density_of_states_microvolt_per_K": {"300 K": [-368, -182, -49, null], "600 K": [-458, -264, -96, null], "900 K": [-510, -314, -133, null]}, "seebeck_coefficient_by_axis_microvolt_per_K": {"best conducting": {"300 K": [-417, -225, -75, null], "600 K": [-507, -311, -134, null], "900 K": [-561, -364, -179, null]}, "second": {"300 K": [-417, -226, -74, null], "600 K": [-507, -311, -134, null], "900 K": [-560, -363, -177, null]}, "third": {"300 K": [-417, -225, -75, null], "600 K": [-507, -311, -134, null], "900 K": [-560, -362, -176, null]}}, "conductivity_over_relaxation_time_1e18_per_ohm_m_s": {"300 K": [0.05, 0.5, 4.8, null], "600 K": [0.049, 0.49, 4.8, null], "900 K": [0.048, 0.47, 4.6, null]}, "conductivity_over_relaxation_time_by_axis_1e18_per_ohm_m_s": {"best conducting": {"300 K": [0.05, 0.5, 4.9, null], "600 K": [0.049, 0.49, 4.8, null], "900 K": [0.048, 0.48, 4.7, null]}, "second": {"300 K": [0.05, 0.5, 4.8, null], "600 K": [0.049, 0.49, 4.8, null], "900 K": [0.048, 0.48, 4.6, null]}, "third": {"300 K": [0.05, 0.5, 4.8, null], "600 K": [0.049, 0.49, 4.7, null], "900 K": [0.047, 0.47, 4.6, null]}}, "fermi_level_above_the_conduction_band_bottom_eV": {"300 K": [-0.06, 0.01, 0.13, null], "600 K": [-0.17, -0.05, 0.12, null], "900 K": [-0.31, -0.13, 0.09, null]}, "conductivity_mass_in_electron_masses": {"300 K": [0.56, 0.56, 0.58, null], "600 K": [0.58, 0.58, 0.59, null], "900 K": [0.59, 0.59, 0.61, null]}, "seebeck_mass_in_electron_masses": {"300 K": [0.55, 0.55, 0.55, null], "600 K": [0.56, 0.56, 0.56, null], "900 K": [0.56, 0.56, 0.56, null]}, "highest_power_factor_over_relaxation_time_1e10_W_per_m_K2_s": {"300 K": 3.1, "600 K": 8.5, "900 K": 15}, "doping_at_that_power_factor_per_cm3": {"300 K": 4e+19, "600 K": 1e+20, "900 K": 2e+20}, "seebeck_coefficient_at_that_power_factor_microvolt_per_K": {"300 K": -130, "600 K": -131, "900 K": -137}, "gap_of_these_bands_eV": 7.65}, "structure": {"cell": {"a": 14.229, "b": 6.743, "c": 10.078, "beta": 127.59}, "sites": [["Y", "4a", 0, 0.2332, 0], ["P", "4a", 0.152, 0.4114, 0.8349], ["P", "4a", 0.2573, 0.0822, 0.7735], ["P", "4a", 0.3469, 0.3949, 0.6623], ["O", "4a", 0.068, 0.3181, 0.8579], ["O", "4a", 0.1026, 0.4898, 0.1725], ["O", "4a", 0.1363, 0.013, 0.6322], ["O", "4a", 0.2288, 0.4285, 0.4777], ["O", "4a", 0.2505, 0.2529, 0.8774], ["O", "4a", 0.3175, 0.1855, 0.7002], ["O", "4a", 0.3438, 0.0665, 0.3966], ["O", "4a", 0.3603, 0.4527, 0.2798], ["O", "4a", 0.4487, 0.3689, 0.6582]], "relaxed_in": "r²SCAN", "starting_structure": "a calculated one from the Materials Project"}, "ground_state": {"method": "r²SCAN", "program": "dft", "energy_above_hull_meV_per_atom": 12, "magnetic_order": "none"}, "notes_on_the_results": {"notes": ["The bands are r²SCAN's, corrected by a fit to HSE06's own levels at 36 k-points. Near the edges the fit misses a point that is left out of it by about 1 meV, on average.", "The bands have a gap of 7.65 eV, against a gap of 6.49 eV in r²SCAN with spin–orbit coupling.", "Within 0.3 eV of their bottom, the conduction bands have minima at Γ (one valley).", "A null Seebeck coefficient at one doping is where the Fermi level would lie over 0.5 eV beyond the gap, which wasn't calculated.", "The remaining notes are on the crystal's structure and ground state.", "The crystal lies 12 meV per atom above another structure of this formula, a measured one (COD 1533452) in space group P2_1/m."]}, "run_times": {"this_property": ["r²SCAN+SOC single point with band energies, 5 runs (26 atoms, 30 k-points): from 28 s (bands at 6 k-points) to 2.3 min (bands at 92 k-points) on 16 vCPUs (AMD EPYC), summing to 5.5 min.", "Gaussian-process model of a hybrid's correction to the bands, 3 runs: 1 to 2 s each on 4 vCPUs (Intel Xeon), summing to 4 s.", "HSE06+SOC single point with band energies, 3 runs (26 atoms, 12 k-points, light settings): from 1.9 min (bands at 9 k-points) to 2.1 min (bands at 12 k-points) on 32 vCPUs (AMD EPYC), summing to 6.2 min.", "BoltzTraP2, band interpolation and Boltzmann transport (26 atoms, 40 bands, 138 irreducible k-points): 9 s on 4 vCPUs (Intel Xeon).", "BoltzTraP2, band interpolation and search for valleys (26 atoms, 40 bands, 138 irreducible k-points): 3 s on 4 vCPUs (Intel Xeon).", "Together these used 4.8 vCPU-hours."]}}